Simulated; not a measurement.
{"formula": "PdTeO3", "space_group": "C2/m", "property": "band gap", "method": {"name": "HSE06, without phonons or spin–orbit coupling, but for the values that name the coupling", "program": "dft", "known_error": "We have no test on such crystals, and in our tests on nine compounds of Pd, Pt or Ir without moments, none an oxide, fluoride or chloride, HSE06 missed the measured gap by 0.3 eV on average, either way."}, "notes": ["The change that spin–orbit coupling makes to the gap is from HSE06 made self-consistent with it."], "caution": "The crystal's structure or ground state is in some doubt; see the notes after the results.", "structure": {"cell": {"a": 6.411, "b": 7.233, "c": 7.358, "beta": 117.19}, "sites": [["Pd", "4e", 0.25, 0.25, 0], ["Te", "4i", 0.1749, 0, 0.3614], ["O", "4i", 0.1202, 0, 0.8832], ["O", "8j", 0.1917, 0.3022, 0.7119]], "relaxed_in": "r²SCAN+rVV10", "starting_structure": "a guess, made by putting other elements into another crystal's structure, and relaxing or resizing it with learned potentials"}, "values": {"band_gap_eV": 1.76, "gap_type": "direct", "valence_top_at": "Γ", "conduction_bottom_at": "Γ", "least_direct_gap_eV": 1.76, "band_gap_with_spin_orbit_eV": 1.76, "least_direct_gap_with_spin_orbit_eV": 1.76}, "ground_state": {"method": "r²SCAN+rVV10", "program": "dft", "energy_above_hull_meV_per_atom": 98, "band_gap_eV": 0.42, "band_gap_with_spin_orbit_eV": 0.42, "magnetic_order": "none"}, "notes_on_the_results": {"notes": ["The coupling changes the ground state's gap by at most a third, and on average narrows its direct gaps by under a third of the least one, so the bands are taken not to be inverted by it.", "The remaining notes are on the crystal's structure and ground state.", "Another structure of this formula, one built by analogy with a form of PdSeO₃, in space group P2_1/m, lies 28 meV per atom below the crystal."]}, "run_times": {"this_property": ["HSE06 single point with band energies, 2 runs (10 atoms, bands at 3 k-points): 11 s (72 k-points) and 34 s (96 k-points) on 16 vCPUs.", "HSE06+SOC single point (10 atoms, 72 k-points): 57 s on 16 vCPUs (AMD EPYC).", "Together these used 27 vCPU-minutes."]}}